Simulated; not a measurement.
{"formula": "RuAgP", "space_group": "P4/nmm", "property": "Mössbauer parameters", "of": {"nucleus": "99Ru"}, "method": {"name": "r²SCAN", "program": "dft", "known_error": "In our tests its isomer shifts missed 11 measured ones by 0.06 mm/s on average, of a range of 1.9."}, "notes": ["The parameters are for atoms at rest. Velocities are for the γ ray of 89.4 keV. The coupling is eQVzz, for the excited level's tabulated quadrupole moment Q of +231 mb (Stone, IAEA, INDC(NDS)-0833, 2021).", "The isomer shift is against Ru metal, from the density at the nucleus by a straight line that is fitted to the measured shifts of 11 sites. Four of those are complex ions, which we calculated in salts of our own choice. We haven't compared this nucleus's calculated couplings with measured ones."], "values": {"sites": {"Ru": {"isomer_shift_mm_per_s": -0.45, "quadrupole_coupling_mm_per_s": 0.22, "Vzz_1e21_V_per_m2": 2.81, "asymmetry": 0, "Vzz_axis": "along c"}}}, "structure": {"origin_choice": 2, "cell": {"a": 3.989, "c": 5.909}, "sites": [["Ru", "2a", 0.75, 0.25, 0], ["Ag", "2c", 0.25, 0.25, 0.3804], ["P", "2c", 0.25, 0.25, 0.7968]], "relaxed_in": "r²SCAN", "starting_structure": "a calculated one from the Alexandria database"}, "ground_state": {"method": "r²SCAN", "program": "dft", "energy_above_hull_meV_per_atom": 64, "magnetic_order": "none"}, "notes_on_the_results": {"notes": ["By Löwdin's projections, Ru's d orbitals hold 7.58 electrons, and dxy + dx²−y² − (dxz + dyz)/2 − dz² is −0.31, with z along the axis of Vzz. These counts move charge from anions to cations, so they compare only between sites with like neighbours, and to about 0.03 electron. A positive imbalance makes Vzz more positive, but uneven p orbitals, which aren't counted, often outweigh it."]}, "run_times": {"this_property": ["r²SCAN single point with electric field gradients (6 atoms, 4,050 k-points): 8 s on 16 vCPUs (AMD EPYC).", "r²SCAN single point with electric field gradients (6 atoms, 1,936 k-points): 16 s on 4 vCPUs (AMD EPYC).", "r²SCAN single point (6 atoms, 972 k-points): 15 s on 4 vCPUs (AMD EPYC).", "Together these used 4.2 vCPU-minutes."]}}